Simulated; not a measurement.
{"formula": "ScZr2In", "space_group": "I4/mmm", "property": "relaxed structure and formation energy", "method": {"name": "r²SCAN", "program": "dft", "known_error": "On alloys and other crystals with few anions or none in our tests, it missed measured formation enthalpies by 0.05 eV per atom and volumes by 1.5% on average. Its competing phases and elements may have used one too. Put on one zero, their energies agreed within 0.13 meV per atom in nine of ten, but about one magnetic run in fifty ended in another state."}, "notes": ["A learned potential took the relaxation's first steps, and DFT finished it. No distortion of lower symmetry was looked for, except any that an order of spins or orbitals brings, so the crystal may be unstable against one.", "The hull is built from a list of measured and predicted phases of these elements, in the same method. Most of those were relaxed by a learned potential and then loosely by DFT, which in a few left the potential's cell as it was.", "In our tests the cohesive energies of 22 transition metals missed by 0.4 eV per atom on average, and a compound carries its elements' errors in proportion.", "The states at the Fermi level are averaged over about 0.1 eV.", "Our list of phases has no other structure of this formula, so none was compared."], "caution": "Some of these results are doubtful; see the notes after them.", "structure": {"cell": {"a": 4.367, "c": 9.447}, "sites": [["Sc", "2a", 0, 0, 0], ["Zr", "4d", 0, 0.5, 0.25], ["In", "2b", 0, 0, 0.5]], "relaxed_in": "r²SCAN", "before_relaxation": {"source": "a calculated one from the Alexandria database", "space_group": "I4/mmm", "cell": {"a": 4.38, "c": 9.393}, "sites": [["Sc", "2a", 0, 0, 0], ["Zr", "4d", 0, 0.5, 0.25], ["In", "2b", 0, 0, 0.5]]}}, "values": {"formation_energy_eV_per_atom": -0.298, "energy_above_hull_meV_per_atom": 30, "cohesive_energy_eV_per_atom": 4.75, "band_gap_eV": 0.0, "states_at_fermi_level_per_eV_per_atom": 0.74, "unenhanced_sommerfeld_coefficient_mJ_per_K2_per_mol_of_atoms": 1.73, "density_g_per_cm3": 6.31, "volume_Å3_per_atom": 22.52, "magnetic_order": "antiferromagnetic", "kind_of_order_is_decided_in_this_method": true, "net_moment_μB_per_formula_unit": 0.0, "dimensions_of_bonding": 3, "is_polar": false, "nearest_neighbours_Å": {"Sc–In": 3.09, "Zr–Zr": 3.09}, "neighbours": {"Sc": "4 In at 3.09 Å and 8 Zr at 3.22 Å [cuboctahedron]", "Zr": "4 Zr at 3.09 Å, 4 Sc at 3.22 Å and 4 In at 3.22 Å [cuboctahedron]", "In": "4 Sc at 3.09 Å and 8 Zr at 3.22 Å [cuboctahedron]"}, "lowest_mixture_of_other_formulas": [{"formula": "Zr3In", "space_group": "Pm-3m", "share_of_atoms": 0.526, "formation_energy_eV_per_atom": -0.298, "structure_is_from": "the Materials Project"}, {"formula": "Sc2In", "space_group": "P6_3/mmc", "share_of_atoms": 0.355, "formation_energy_eV_per_atom": -0.477, "structure_is_from": "the Materials Project"}, {"formula": "ScZr8", "space_group": "P6/mmm", "share_of_atoms": 0.118, "formation_energy_eV_per_atom": -0.02, "structure_is_by_analogy": true}], "energy_above_that_mixture_meV_per_atom": 30}, "notes_on_the_results": {"notes": ["The formation energy is relative to hcp Sc (ferromagnetic in r²SCAN, unlike the real metal; the moments lower it by about 40 meV per atom), ω-Zr (lower in r²SCAN than its usual form) and tetragonal In.", "The relaxed crystal is itself among the listed phases, one from Alexandria.", "DFT often gives a metal weak moments that the real one lacks, so this one's may not be real."]}, "run_times": {"relaxation_and_ground_state": ["The learned potential PET-MAD, first guess at the structure, which DFT may not use (4 atoms): 10 s on 4 vCPUs (AMD EPYC).", "r²SCAN single point, 8 runs: from 4 s (4 atoms, 128 k-points, spin-polarised) to 35 s (8 atoms, 300 k-points, spin-polarised, light settings) on 4 vCPUs, summing to 2.3 min.", "r²SCAN single point, 2 runs (8 atoms, spin-polarised): 11 s (300 k-points, light settings) and 39 s (1,600 k-points) on 16 vCPUs (AMD EPYC).", "r²SCAN relaxation, 4 runs (spin-polarised, 4 steps): from 11 s (4 atoms, 400 k-points) to 4.0 min (8 atoms, 1,600 k-points) on 4 vCPUs, summing to 6.5 min.", "r²SCAN relaxation (4 atoms, 3,087 k-points, spin-polarised, 4 steps): 5 s on one H100 GPU.", "r²SCAN single point with band energies (8 atoms, 1,600 k-points, bands at 126 k-points, spin-polarised): 4 s on one H100 GPU.", "Together these used 49 vCPU-minutes and 8 s of an H100."]}}